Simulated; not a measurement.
{"formula": "NaNiF4", "space_group": "P2_1/c", "property": "orbital make-up of the electronic states", "method": {"name": "r²SCAN+U (U = 2.4 eV on Ni), with Löwdin's projections of the states", "program": "our DFT code", "known_error": "In our tests on eleven compounds of Cr to Ni, VASP's U, which acts on other orbitals than our DFT code's, gave the d states 1 to 9 points more of the valence edge, in one made the lowest empty state another band's, and moved the d states' centre up by up to 0.4 eV and the anion's p down by up to 0.6 in the five where those were compared, while another choice of orbitals often changes a share by 10 to 60% of itself."}, "notes": ["Our DFT code projects the states on free atoms' orbitals, made orthogonal by Löwdin's method, and our own script averages over energy, so counts and shares are approximate.", "A shell's centre is the mean energy of the middle 80% of its filled states, over all its element's atoms, and its marks are the means around their 10% and 90% points. Its count includes its share of the bonds, so a formally empty shell has one too.", "What a shell has below the lowest energy that is counted, as in the 2s bands of N, O and F, is left out, so its count can be short.", "Energies are from the valence-band top, and states are counted down to −12 eV. A shell may have gaps between its marks, so its centre is a mean and needn't be a level. Weight in a distant band can pull a mark far out, and the centre too.", "The U lowers the filled states of the shell that it acts on and raises the empty ones, so these figures depend on its size.", "The shares of the highest filled and the lowest empty state are means over any states that are degenerate with them. Those within 0.3 eV can differ, since a flatter band nearby can outweigh that state.", "The rest of the states lies in shells that aren't named, such as most elements' outer s, or in no orbital, as between the atoms. Most metals' empty p shells aren't projected on, so their neighbours' counts and shares take in part of that weight.", "The remaining notes are on the crystal's structure and ground state.", "In our tests on five chlorides and bromides, the gap in r²SCAN with a U was up to 1.5 eV too narrow. We have tested no fluoride, whose gap may be several eV too narrow.", "r²SCAN+U can choose the wrong magnetic order, or give one to a crystal that really has none."], "caution": "The crystal's structure or ground state is in some doubt; see the notes after the results.", "structure": {"cell": {"a": 5.648, "b": 4.817, "c": 5.487, "beta": 106.75}, "sites": [["Na", "2a", 0, 0, 0], ["Ni", "2d", 0.5, 0, 0.5], ["F", "4e", 0.1934, 0.136, 0.4011], ["F", "4e", 0.3895, 0.7218, 0.6681]], "relaxed_in": "r²SCAN+U (U = 2.4 eV on Ni)", "starting_structure": "a calculated one, made by putting other elements into a structure from the Materials Project or the Crystallography Open Database and relaxing it with the learned potential PET-OMat"}, "values": {"filled_shells": {"Ni 3d": {"electrons_per_atom": 7.8, "centre_eV": -3.04, "lower_mark_eV": -5.1, "upper_mark_eV": -0.7}, "F 2p": {"electrons_per_atom": 5.6, "centre_eV": -2.4, "lower_mark_eV": -4.7, "upper_mark_eV": -0.8}}, "shares_within_0.3_eV_of_the_valence_band_top_percent": {"F 2p": 62, "Ni 3d": 36, "the rest": 2}, "shares_within_0.3_eV_of_the_conduction_band_bottom_percent": {"Ni 3d": 50, "F 2p": 47, "the rest": 3}, "shares_of_the_highest_filled_state_percent": {"F 2p": 59, "Ni 3d": 38, "the rest": 3}, "shares_of_the_lowest_empty_state_percent": {"Ni 3d": 52, "F 2p": 45, "the rest": 3}, "other_spins_edge_below_the_valence_band_top_eV": 0.35, "other_spins_edge_above_the_conduction_band_bottom_eV": 1.38, "top_and_bottom_have_opposite_spins": false}, "ground_state": {"method": "r²SCAN+U", "program": "our DFT code", "energy_above_hull_meV_per_atom": 14, "magnetic_order": "ferromagnetic", "kind_of_order_is_decided_in_this_method": false}, "notes_on_the_results": {"notes": ["The remaining notes are on the crystal's structure and ground state.", "The magnetic order is undecided, since the lowest states are too close to rank with confidence.", "The electrons with a U may settle in several states, and this is the lowest that a search found in this cell."]}, "run_times": {"this_property": ["Our DFT code, r²SCAN+U single point with density of states (12 atoms, 5×5×5 k-mesh, 1,320-point k-mesh for the density of states, spin-polarised): 64 s on 16 vCPUs (Intel Xeon)."]}}